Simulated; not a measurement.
{"material": "BiGaO₃/CaTiO₃ on SrTiO₃(001)", "family": "junctions of perovskite oxides", "design": {"substrate": "SrTiO3", "face": "001", "first": "BiGaO3", "second": "CaTiO3"}, "junction": "BiGaO₃/CaTiO₃ on SrTiO₃(001)", "structure": "perovskite", "substrate": "SrTiO₃", "face": "(001)", "method": {"program": "dft", "version": "0.2.0 for most permittivities and relaxations of superlattices", "settings": "PAW at 520 eV. Each layer is relaxed in r²SCAN as a strained bulk crystal. Its band edges are those of a dielectric-dependent hybrid, which is PBE0 with its share of exact exchange set once to the inverse of the layer's electronic permittivity in r²SCAN. r²SCAN adds the shifts from a finer k-mesh and from spin–orbit coupling. The potentials at the atoms of an r²SCAN superlattice line up the two layers, whose middles are held while the interfaces relax, and the barriers are the mean of its two interfaces'."}, "check_against_measurements": {"summary": "The barrier for holes was compared with five measured junctions (Schafranek et al., 2011; Treske et al., 2015; Baniecki et al., 2017; Kim et al., 2019; Hoffmann et al., 2026), which are too few for a verdict. Two of the five are photoemission values that their authors think 0.3 and 0.4 eV too small, and two more junctions were left out since laboratories disagree. Its mean error was 0.58 eV in a value, more than the measured values' mean size of 0.34 eV, and 0.43 eV in a change between two junctions, which beats predicting no change (0.73 eV) only through one of the five. Two barriers calculated as 1.1 eV were measured as 0.16 and 0.30 eV, and one calculated as −0.54 eV as 0.15 eV. HSE06, which hadn't been chosen beforehand, did better on the same five, with 0.37 eV in a value and 0.16 eV in a change. The barrier for electrons did worse than predicting no change, with a mean error of 1.2 eV on six junctions, whose values were derived from valence offsets and gaps, or from tunnelling fits that their authors call underestimates (Kim et al., 2017 and 2019; Cho et al., 2021). Alloys and the gaps are unchecked.", "properties": {"barrier for holes": {"bar": "missed, with too few cases, an error in a change of 0.43 eV, against a bar of 0.35 and 0.73 for predicting no change, and an error in a value of 0.58 eV, against a bar of 0.17", "least_change_taken_as_resolved": "0.75 eV"}}, "failed": {"barrier for electrons": "an error in a change of 0.83 eV, against a bar of 0.13 and 0.27 for predicting no change"}}, "warnings": "An alloy is one small ordered cell, the interfaces are undoped, and the atoms don't vibrate. Whether a layer could be grown, or would relax its strain, separate or take another structure, is untested. Each bulk layer keeps a centre of inversion, so a ferroelectric is calculated unpolarised. The superlattice's free planes can polarise. In five junctions with a titanate, barring their moves in the plane changed the r²SCAN line-up by up to 0.05 eV. Relaxed in the DFT code's r²SCAN, eleven alloys' lattice constants lay from 0.1% below to 0.8% above the interpolated ones, so an alloy's strains can be out by that much. Two B cations in equal amounts are in rock-salt order, whose gap may be far from a random alloy's. The layers share an AO plane at one interface and a BO₂ plane at the other, and the barriers are the mean of the two. Those planes leave no charge even where the cations' valences differ, so any electron gas is left out.", "definitions": "The barrier for electrons is the second layer's conduction edge less the first's, and that for holes is the first's valence edge less the second's. Of the four methods, the last is the result, and the only one that the check against measurements speaks of. The substrate only sets the lattice in the plane. Strain is positive under tension, against a lattice that in an alloy is interpolated linearly between calculated ones.", "barriers_from_the_first_layer_into_the_second_eV": {"r²SCAN": {"electrons": -1.254, "holes": 0.786}, "HSE06": {"electrons": -0.908, "holes": 0.935}, "dielectric-dependent hybrid": {"electrons": -0.944, "holes": 0.948}, "that hybrid with spin–orbit coupling": {"electrons": -0.264, "holes": 0.91}}, "calculated_alignment": "staggered (type II)", "layers": [{"material": "BiGaO₃", "is_an_ordered_model_of_an_alloy": false, "strains_along_the_cell_vectors_in_the_plane_percent": [0.71, 0.71], "principal_strains_in_the_plane_percent": [0.71, 0.71], "strain_along_the_growth_percent": -0.9, "mean_bonds_A": {"Ga–O": 2.003}, "mean_B_O_B_angles_degrees": {"in the plane": 152.2, "across the plane": 151.1}, "electronic_permittivity_r2scan": 6.23, "share_of_exact_exchange": 0.16, "orbitals_of_the_edges_r2scan": {"valence": {"O 2p": 0.824, "Bi 6s": 0.161}, "conduction": {"O 2s": 0.121, "O 2p": 0.191, "Bi 6p": 0.685}}, "gap_eV": {"r²SCAN": 3.16, "HSE06": 3.768, "dielectric-dependent hybrid": 3.838, "that hybrid with spin–orbit coupling": 3.188}, "structure_before_relaxing_A": {"symbols": ["O", "O", "O", "O", "O", "O", "O", "O", "O", "O", "O", "O", "Ga", "Ga", "Ga", "Ga", "Bi", "Bi", "Bi", "Bi"], "cell": [[5.524, 0.0, 0.0], [0.0, 5.524, 0.0], [0.0, 0.0, 7.724094]], "positions": [[1.2429, 1.5191, -0.193101], [4.0049, 1.2429, 0.193101], [1.5191, 4.2811, -0.193101], [4.2811, 4.0049, 0.193101], [0.276201, 0.0, 1.931024], [2.485799, 2.762, 1.931024], [1.2429, 1.5191, 4.055149], [4.0049, 1.2429, 3.668946], [1.5191, 4.2811, 4.055149], [4.2811, 4.0049, 3.668946], [-0.276201, 0.0, 5.793071], [3.038201, 2.762, 5.793071], [0.0, 0.0, 0.0], [2.762, 2.762, 0.0], [0.0, 0.0, 3.862047], [2.762, 2.762, 3.862047], [2.762, 0.0, 1.931024], [0.0, 2.762, 1.931024], [2.762, 0.0, 5.793071], [0.0, 2.762, 5.793071]]}, "structure_after_relaxing_A": {"symbols": ["O", "O", "O", "O", "O", "O", "O", "O", "O", "O", "O", "O", "Ga", "Ga", "Ga", "Ga", "Bi", "Bi", "Bi", "Bi"], "cell": [[5.524, 0.0, 0.0], [0.0, 5.524, 0.0], [0.0, 0.0, 7.686821]], "positions": [[1.127355, 1.617903, 7.350842], [3.889355, 1.144097, 0.335979], [1.634645, 4.379903, 7.350842], [4.396645, 3.906097, 0.335979], [0.480012, 0.124218, 1.921705], [2.281988, 2.886218, 1.921705], [1.127355, 1.617903, 4.17939], [3.889355, 1.144097, 3.507431], [1.634645, 4.379903, 4.17939], [4.396645, 3.906097, 3.507431], [5.043988, -0.124218, 5.765116], [3.242012, 2.637782, 5.765116], [0.0, 0.0, 0.0], [2.762, 2.762, 0.0], [-0.0, 0.0, 3.843411], [2.762, 2.762, 3.843411], [2.799208, -0.231319, 1.921705], [-0.037208, 2.530681, 1.921705], [2.724792, 0.231319, 5.765116], [0.037208, 2.993319, 5.765116]]}}, {"material": "CaTiO₃", "is_an_ordered_model_of_an_alloy": false, "strains_along_the_cell_vectors_in_the_plane_percent": [2.28, 2.28], "principal_strains_in_the_plane_percent": [2.28, 2.28], "strain_along_the_growth_percent": -1.46, "mean_bonds_A": {"Ti–O": 1.975}, "mean_B_O_B_angles_degrees": {"in the plane": 156.4, "across the plane": 153.1}, "electronic_permittivity_r2scan": 5.69, "share_of_exact_exchange": 0.176, "orbitals_of_the_edges_r2scan": {"valence": {"O 2p": 0.993}, "conduction": {"O 2p": 0.022, "Ti 3d": 0.977}}, "gap_eV": {"r²SCAN": 2.691, "HSE06": 3.796, "dielectric-dependent hybrid": 3.841, "that hybrid with spin–orbit coupling": 3.834}, "structure_before_relaxing_A": {"symbols": ["O", "O", "O", "O", "O", "O", "O", "O", "O", "O", "O", "O", "Ti", "Ti", "Ti", "Ti", "Ca", "Ca", "Ca", "Ca"], "cell": [[5.524, 0.0, 0.0], [0.0, 5.524, 0.0], [0.0, 0.0, 7.535498]], "positions": [[1.2429, 1.5191, -0.188392], [4.0049, 1.2429, 0.188392], [1.5191, 4.2811, -0.188392], [4.2811, 4.0049, 0.188392], [0.276194, 0.0, 1.883874], [2.485806, 2.762, 1.883874], [1.2429, 1.5191, 3.956141], [4.0049, 1.2429, 3.579357], [1.5191, 4.2811, 3.956141], [4.2811, 4.0049, 3.579357], [-0.276194, 0.0, 5.651623], [3.038194, 2.762, 5.651623], [0.0, 0.0, 0.0], [2.762, 2.762, 0.0], [0.0, 0.0, 3.767749], [2.762, 2.762, 3.767749], [2.762, 0.0, 1.883874], [0.0, 2.762, 1.883874], [2.762, 0.0, 5.651623], [0.0, 2.762, 5.651623]]}, "structure_after_relaxing_A": {"symbols": ["O", "O", "O", "O", "O", "O", "O", "O", "O", "O", "O", "O", "Ti", "Ti", "Ti", "Ti", "Ca", "Ca", "Ca", "Ca"], "cell": [[5.524, 0.0, 0.0], [0.0, 5.524, 0.0], [0.0, 0.0, 7.526673]], "positions": [[1.194969, 1.569515, 7.216688], [3.956969, 1.192485, 0.309985], [1.567031, 4.331515, 7.216688], [4.329031, 3.954485, 0.309985], [0.437428, 0.104485, 1.881668], [2.324572, 2.866485, 1.881668], [1.194969, 1.569515, 4.073322], [3.956969, 1.192485, 3.453351], [1.567031, 4.331515, 4.073322], [4.329031, 3.954485, 3.453351], [5.086572, -0.104485, 5.645005], [3.199428, 2.657515, 5.645005], [0.0, -0.0, 0.0], [2.762, 2.762, 0.0], [0.0, -0.0, 3.763337], [2.762, 2.762, 3.763337], [2.803752, -0.211277, 1.881668], [-0.041752, 2.550723, 1.881668], [2.720248, 0.211277, 5.645005], [0.041752, 2.973277, 5.645005]]}}], "superlattice": {"thicknesses_A": {"BiGaO₃": 21.1, "CaTiO₃": 24.5}, "atoms_held": [1, 3, 6, 8, 11, 14, 17, 20, 23, 26, 29, 31, 34, 36, 39, 42, 45, 48, 51, 53, 56, 59, 63, 66, 70, 73, 76, 79, 82, 85, 89, 92, 95, 98, 102, 105, 108, 111, 115, 118], "structure_before_relaxing_A": {"symbols": ["O", "O", "O", "O", "O", "O", "O", "O", "O", "O", "O", "O", "O", "O", "O", "O", "O", "O", "O", "O", "O", "O", "O", "O", "O", "O", "O", "O", "O", "O", "O", "O", "O", "Ga", "Ga", "Ga", "Ga", "Ga", "Ga", "Ga", "Ga", "Ga", "Ga", "Ga", "Bi", "Bi", "Bi", "Bi", "Bi", "Bi", "Bi", "Bi", "Bi", "Bi", "Bi", "O", "O", "O", "O", "O", "O", "O", "O", "O", "O", "O", "O", "O", "O", "O", "O", "O", "O", "O", "O", "O", "O", "O", "O", "O", "O", "O", "O", "O", "O", "O", "O", "O", "O", "O", "O", "O", "O", "O", "Ti", "Ti", "Ti", "Ti", "Ti", "Ti", "Ti", "Ti", "Ti", "Ti", "Ti", "Ti", "Ti", "Ca", "Ca", "Ca", "Ca", "Ca", "Ca", "Ca", "Ca", "Ca", "Ca", "Ca", "Ca", "Ca"], "cell": [[5.524, 0.0, 0.0], [0.0, 5.524, 0.0], [0.0, 0.0, 45.600445]], "positions": [[1.127355, 1.617903, 45.264466], [1.127355, 1.617903, 7.350842], [1.127355, 1.617903, 15.037663], [3.889355, 1.144097, 8.0228], [3.889355, 1.144097, 15.709621], [1.634645, 4.379903, 45.264466], [1.634645, 4.379903, 7.350842], [1.634645, 4.379903, 15.037663], [4.396645, 3.906097, 8.0228], [4.396645, 3.906097, 15.709621], [0.480012, 0.124218, 1.921705], [0.480012, 0.124218, 9.608526], [0.480012, 0.124218, 17.295347], [2.281988, 2.886218, 1.921705], [2.281988, 2.886218, 9.608526], [2.281988, 2.886218, 17.295347], [1.127355, 1.617903, 4.17939], [1.127355, 1.617903, 11.866211], [1.127355, 1.617903, 19.553032], [3.889355, 1.144097, 3.507431], [3.889355, 1.144097, 11.194252], [3.889355, 1.144097, 18.881073], [1.634645, 4.379903, 4.17939], [1.634645, 4.379903, 11.866211], [1.634645, 4.379903, 19.553032], [4.396645, 3.906097, 3.507431], [4.396645, 3.906097, 11.194252], [4.396645, 3.906097, 18.881073], [5.043988, 5.399782, 5.765116], [5.043988, 5.399782, 13.451937], [3.242012, 2.637782, 5.765116], [3.242012, 2.637782, 13.451937], [3.242012, 2.637782, 21.138758], [0.0, 0.0, -0.0], [0.0, 0.0, 7.686821], [0.0, 0.0, 15.373642], [2.762, 2.762, 7.686821], [2.762, 2.762, 15.373642], [0.0, 0.0, 3.843411], [0.0, 0.0, 11.530232], [0.0, 0.0, 19.217053], [2.762, 2.762, 3.843411], [2.762, 2.762, 11.530232], [2.762, 2.762, 19.217053], [2.799208, 5.292681, 1.921705], [2.799208, 5.292681, 9.608526], [2.799208, 5.292681, 17.295347], [5.486792, 2.530681, 1.921705], [5.486792, 2.530681, 9.608526], [5.486792, 2.530681, 17.295347], [2.724792, 0.231319, 5.765116], [2.724792, 0.231319, 13.451937], [0.037208, 2.993319, 5.765116], [0.037208, 2.993319, 13.451937], [0.037208, 2.993319, 21.138758], [1.194969, 1.569515, 22.710441], [1.194969, 1.569515, 30.237114], [1.194969, 1.569515, 37.763787], [3.956969, 1.192485, 23.330411], [3.956969, 1.192485, 30.857084], [3.956969, 1.192485, 38.383757], [3.956969, 1.192485, 0.309985], [1.567031, 4.331515, 22.710441], [1.567031, 4.331515, 30.237114], [1.567031, 4.331515, 37.763787], [4.329031, 3.954485, 23.330411], [4.329031, 3.954485, 30.857084], [4.329031, 3.954485, 38.383757], [4.329031, 3.954485, 0.309985], [0.437428, 0.104485, 24.902094], [0.437428, 0.104485, 32.428767], [0.437428, 0.104485, 39.95544], [2.324572, 2.866485, 24.902094], [2.324572, 2.866485, 32.428767], [2.324572, 2.866485, 39.95544], [1.194969, 1.569515, 27.093748], [1.194969, 1.569515, 34.620421], [1.194969, 1.569515, 42.147094], [3.956969, 1.192485, 26.473777], [3.956969, 1.192485, 34.00045], [3.956969, 1.192485, 41.527123], [1.567031, 4.331515, 27.093748], [1.567031, 4.331515, 34.620421], [1.567031, 4.331515, 42.147094], [4.329031, 3.954485, 26.473777], [4.329031, 3.954485, 34.00045], [4.329031, 3.954485, 41.527123], [5.086572, 5.419515, 21.138758], [5.086572, 5.419515, 28.665431], [5.086572, 5.419515, 36.192104], [5.086572, 5.419515, 43.718777], [3.199428, 2.657515, 28.665431], [3.199428, 2.657515, 36.192104], [3.199428, 2.657515, 43.718777], [0.0, 0.0, 23.020426], [0.0, 0.0, 30.547099], [0.0, 0.0, 38.073772], [2.762, 2.762, 23.020426], [2.762, 2.762, 30.547099], [2.762, 2.762, 38.073772], [2.762, 2.762, -0.0], [0.0, 0.0, 26.783763], [0.0, 0.0, 34.310436], [0.0, 0.0, 41.837109], [2.762, 2.762, 26.783763], [2.762, 2.762, 34.310436], [2.762, 2.762, 41.837109], [2.803752, 5.312723, 24.902094], [2.803752, 5.312723, 32.428767], [2.803752, 5.312723, 39.95544], [5.482248, 2.550723, 24.902094], [5.482248, 2.550723, 32.428767], [5.482248, 2.550723, 39.95544], [2.720248, 0.211277, 21.138758], [2.720248, 0.211277, 28.665431], [2.720248, 0.211277, 36.192104], [2.720248, 0.211277, 43.718777], [0.041752, 2.973277, 28.665431], [0.041752, 2.973277, 36.192104], [0.041752, 2.973277, 43.718777]]}, "structure_after_relaxing_A": {"symbols": ["O", "O", "O", "O", "O", "O", "O", "O", "O", "O", "O", "O", "O", "O", "O", "O", "O", "O", "O", "O", "O", "O", "O", "O", "O", "O", "O", "O", "O", "O", "O", "O", "O", "Ga", "Ga", "Ga", "Ga", "Ga", "Ga", "Ga", "Ga", "Ga", "Ga", "Ga", "Bi", "Bi", "Bi", "Bi", "Bi", "Bi", "Bi", "Bi", "Bi", "Bi", "Bi", "O", "O", "O", "O", "O", "O", "O", "O", "O", "O", "O", "O", "O", "O", "O", "O", "O", "O", "O", "O", "O", "O", "O", "O", "O", "O", "O", "O", "O", "O", "O", "O", "O", "O", "O", "O", "O", "O", "O", "Ti", "Ti", "Ti", "Ti", "Ti", "Ti", "Ti", "Ti", "Ti", "Ti", "Ti", "Ti", "Ti", "Ca", "Ca", "Ca", "Ca", "Ca", "Ca", "Ca", "Ca", "Ca", "Ca", "Ca", "Ca", "Ca"], "cell": [[5.524, 0.0, 0.0], [0.0, 5.524, 0.0], [0.0, 0.0, 45.600445]], "positions": [[1.209267, 1.615342, 45.283386], [1.127355, 1.617903, 7.350842], [1.114051, 1.621892, 15.043409], [3.889355, 1.144097, 8.0228], [3.86073, 1.123539, 15.695181], [1.669525, 4.373128, 45.313277], [1.634645, 4.379903, 7.350842], [1.625796, 4.37544, 15.03225], [4.396645, 3.906097, 8.0228], [4.379615, 3.918191, 15.718857], [0.498105, 0.105995, 1.915765], [0.480012, 0.124218, 9.608526], [0.478459, 0.130925, 17.290283], [2.357256, 2.897101, 1.926586], [2.281988, 2.886218, 9.608526], [2.290618, 2.8669, 17.29625], [1.187054, 1.581402, 4.221806], [1.127355, 1.617903, 11.866211], [1.117493, 1.620367, 19.5007], [3.962225, 1.200871, 3.465072], [3.889355, 1.144097, 11.194252], [3.891225, 1.127025, 18.862345], [1.656574, 4.390122, 4.16339], [1.634645, 4.379903, 11.866211], [1.559524, 4.317771, 19.623668], [4.401912, 3.915493, 3.518929], [4.396645, 3.906097, 11.194252], [4.408033, 3.879278, 18.927659], [5.057856, 5.388055, 5.760749], [5.043988, 5.399782, 13.451937], [3.249838, 2.648568, 5.770896], [3.242012, 2.637782, 13.451937], [3.172429, 2.614711, 21.132654], [0.008677, -0.01102, -0.007517], [0.0, 0.0, 7.686821], [0.001646, -0.00823, 15.370398], [2.762, 2.762, 7.686821], [2.766846, 2.770954, 15.376359], [0.008619, 0.007827, 3.835041], [0.0, 0.0, 11.530232], [-0.002828, 0.014996, 19.224507], [2.745787, 2.758548, 3.854058], [2.762, 2.762, 11.530232], [2.782417, 2.750092, 19.217151], [2.764664, 5.273644, 1.917487], [2.799208, 5.292681, 9.608526], [2.831178, 5.321422, 17.274915], [5.354562, 2.531882, 1.911006], [5.486792, 2.530681, 9.608526], [5.535857, 2.512582, 17.315826], [2.689673, 0.226283, 5.775984], [2.724792, 0.231319, 13.451937], [0.010016, 2.999487, 5.759773], [0.037208, 2.993319, 13.451937], [0.138424, 3.066395, 21.007798], [1.184338, 1.531442, 22.713323], [1.194969, 1.569515, 30.237114], [1.145696, 1.573622, 37.763322], [3.960712, 1.173727, 23.35034], [3.956969, 1.192485, 30.857084], [3.902285, 1.183656, 38.391272], [3.964171, 1.211037, 0.37964], [1.576013, 4.303232, 22.678759], [1.567031, 4.331515, 30.237114], [1.551357, 4.356157, 37.767162], [4.306443, 3.93876, 23.360058], [4.329031, 3.954485, 30.857084], [4.311776, 3.920756, 38.387272], [4.384911, 3.919255, 0.337109], [0.440115, 0.10974, 24.898381], [0.437428, 0.104485, 32.428767], [0.434846, 0.11258, 39.959974], [2.316425, 2.880452, 24.899564], [2.324572, 2.866485, 32.428767], [2.317313, 2.874502, 39.960722], [1.190861, 1.614757, 27.084603], [1.194969, 1.569515, 34.620421], [1.202078, 1.610195, 42.152461], [3.927477, 1.21373, 26.468452], [3.956969, 1.192485, 34.00045], [3.957127, 1.153524, 41.531105], [1.565155, 4.377772, 27.087915], [1.567031, 4.331515, 34.620421], [1.627445, 4.339272, 42.153124], [4.35468, 3.975471, 26.472898], [4.329031, 3.954485, 34.00045], [4.381923, 3.935545, 41.532657], [5.057427, 5.408023, 21.136305], [5.089193, 5.437418, 28.666442], [5.086572, 5.419515, 36.192104], [5.098252, 5.410531, 43.719848], [3.193663, 2.673009, 28.666119], [3.199428, 2.657515, 36.192104], [3.21752, 2.632935, 43.727816], [-0.019909, 0.102626, 23.007776], [0.0, 0.0, 30.547099], [0.104984, 0.015129, 38.061613], [2.826153, 2.836268, 23.005258], [2.762, 2.762, 30.547099], [2.868438, 2.739884, 38.095151], [2.676916, 2.760606, -0.050696], [0.021641, -0.094392, 26.775202], [0.0, 0.0, 34.310436], [-0.124277, -0.018764, 41.843907], [2.745415, 2.665547, 26.767564], [2.762, 2.762, 34.310436], [2.641979, 2.785804, 41.849987], [2.796397, 5.300695, 24.92895], [2.803752, 5.312723, 32.428767], [2.78566, 5.298353, 39.957345], [5.499879, 2.549262, 24.932812], [5.482248, 2.550723, 32.428767], [5.487839, 2.528977, 39.95647], [2.71686, 0.245137, 21.102446], [2.732838, 0.187723, 28.687973], [2.720248, 0.211277, 36.192104], [2.709913, 0.234528, 43.695461], [0.028377, 2.948362, 28.687639], [0.041752, 2.973277, 36.192104], [-0.016617, 2.990074, 43.714657]]}}, "run_times": ["r²SCAN relaxation of a strained layer in the DFT code, 4 runs (20 atoms): 21 to 63 s each on 16 vCPUs (AMD EPYC).", "r²SCAN bands and permittivity of a strained layer in the DFT code, 2 runs (20 atoms): 53 to 64 s each on 16 vCPUs (AMD EPYC).", "r²SCAN, HSE06, dielectric-dependent hybrid and spin–orbit levels of a strained layer in the DFT code, 2 runs (20 atoms): 117 to 193 s each on 16 vCPUs (Intel Xeon).", "r²SCAN relaxation of the superlattice (120 atoms): 471 s on 16 vCPUs (Intel Xeon)."]}